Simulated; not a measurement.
{"formula": "Ca2PtInO6", "space_group": "P2_1/c", "property": "plasma frequency and Fermi velocity", "method": {"name": "r²SCAN", "program": "The DFT code and BoltzTraP2 26.3.1", "known_error": "In our tests on 28 metals, its plasma frequencies missed the measured ones by 13% in the median and were mostly too high, most of all in the magnets Fe and FeSn, at 1.7 and 2.6 times the measured."}, "notes": ["BoltzTraP2 interpolated the bands from 638 irreducible k-points. The sums over the Fermi surface are at 300 K, without spin–orbit coupling. The plasma frequency is Drude's, unscreened. All electrons are taken to have one mean free path λ, which isn't calculated. Correlations that make electrons heavier are left out.", "These are the figures of the magnetic order that is given, and can change much with that order.", "The remaining notes are on the crystal's structure and ground state.", "Without a U, r²SCAN can turn an insulating oxide or halide with moments into a metal.", "r²SCAN can give a metal moments that are too large, or that the real one lacks, and can choose the wrong order."], "caution": "The crystal's structure or ground state is in some doubt; see the notes after the results.", "structure": {"cell": {"a": 5.479, "b": 5.702, "c": 9.538, "beta": 124.68}, "sites": [["Ca", "4e", 0.233, 0.0617, 0.75], ["Pt", "2a", 0, 0, 0], ["In", "2d", 0.5, 0, 0.5], ["O", "4e", 0.1217, 0.2087, 0.4407], ["O", "4e", 0.2391, 0.6892, 0.444], ["O", "4e", 0.3495, 0.0417, 0.239]], "relaxed_in": "r²SCAN", "starting_structure": "a calculated one from the Alexandria database"}, "values": {"plasma_frequency_eV": 1.13, "rms_fermi_velocity_1e5_m_per_s": 1.19, "resistivity_times_mean_free_path_1e-16_ohm_m2": 48.6, "lowest_plasma_frequency_eV": 1.06, "highest_plasma_frequency_eV": 1.21, "resistivity_times_mean_free_path_along_best_axis_1e-16_ohm_m2": 42.7, "resistivity_times_mean_free_path_along_worst_axis_1e-16_ohm_m2": 55.4, "spin_polarisation_of_current_percent": -54}, "ground_state": {"method": "r²SCAN", "program": "dft", "energy_above_hull_meV_per_atom": 52, "magnetic_order": "ferromagnetic", "kind_of_order_is_decided_in_this_method": false}, "notes_on_the_results": {"notes": ["The plasma frequency is 1.21 eV along b, 1.12 at 9° from the normal to the ab plane and 1.06 at 9° from a, with a root mean square of 1.13.", "The resistivity times λ is 42.7 × 10⁻¹⁶ Ω m² along b, 49.5 at 19° from the normal to the ab plane and 55.4 at 19° from a, with a harmonic mean of 48.6.", "The mean plasma frequency is 0.55 eV for the majority spin and 0.99 eV for the minority spin, which add in squares. In these sums the two spins have 0.10 and 0.32 states per eV and atom, with root-mean-square velocities of 1.18 and 1.19 × 10⁵ m/s. With one relaxation time, the current's spin polarisation is 54%, in favour of the minority spin.", "The remaining notes are on the crystal's structure and ground state.", "The magnetic order is undecided, since the lowest states are too close to rank with confidence.", "The moments vanish in a run with spin–orbit coupling, so the magnetic order that is given may exist only without it."]}, "run_times": {"this_property": ["r²SCAN single point with band energies, 5 runs (20 atoms, 420 k-points, spin-polarised): from 51 s (bands at 90 k-points) to 76 s (bands at 320 k-points) on 16 vCPUs (AMD EPYC), summing to 5.4 min.", "BoltzTraP2, band interpolation and Boltzmann transport, 3 runs (20 atoms, 11 bands): from 4 s (90 irreducible k-points) to 6 s (638 irreducible k-points) on 4 vCPUs (AMD EPYC), summing to 15 s.", "Together these used 87 vCPU-minutes."]}}